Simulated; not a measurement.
{"reaction": "[ZnClI]2 → 2 ZnClI", "what": "Splitting the dimer of chloroiodozinc, in the gas", "about": "Each species is calculated as one uncharged molecule in vacuum, in its lowest form found, whatever its form in a real solid, liquid or vapour. Molecules are chosen to fill series, and some have never been made.", "series": ["Splitting the dimer of ZnIZ, in the gas", "Splitting the dimer of ZnClZ, in the gas"], "method": {"program": "The DFT code, in Gaussian basis sets, with all electrons and scalar relativity (X2C).", "structures": "Shapes, conformers and spins were searched with the learned potential OrbMol-v2. The lowest few of each spin were then relaxed in PBE0-D3(BJ), which also gave the harmonic vibrations. That used x2c-TZVPPall on C and H, and the energies' basis on other atoms.", "energies": "Single points on those structures, each with a search for lower electronic states, in x2c-TZVPPall (quadruple zeta from K on) with added diffuse functions, and with no counterpoise correction. Open shells are unrestricted, and so is a singlet where that lowers it. Each species has the spin that is lowest in ωB97M-V, which is the main method. ωB97M(2) is a double hybrid.", "CCSD(T)": "On restricted Hartree–Fock orbitals, in x2c-TZVPPall, plus MP2's change on going to x2c-QZVPPall with added diffuse functions. Hf to Hg instead have cc-pwCVTZ-PP and cc-pwCVQZ-PP, with core potentials. The valence is correlated, with any shells just under it, and the rest is frozen. It isn't extrapolated to a complete basis.", "thermal_terms": "An ideal gas at 1 bar, of rigid rotors with PBE0-D3(BJ)'s unscaled harmonic vibrations. The entropy of modes under about 100 cm⁻¹ is damped by Grimme's formula. Only one conformer counts, so entropies and free energies of floppy molecules are rough. All the methods share these terms, and the spin–orbit shift.", "charges_and_bond_orders": "Intrinsic charges and spin populations come from the DFT code's own form of intrinsic atomic orbitals, and bond orders are Wiberg–Mayer indices in similar orbitals.", "spin_orbit_coupling": "Its shift is that of self-consistent two-component PBE0, in a triple-zeta basis with spin–orbit core potentials on heavy atoms. A light degenerate radical has its first-order lowering instead, and a free F, Cl or Br atom has its hydride's shift plus that lowering (an atom's from the DFT code's built-in PBE atom)."}, "check_against_measurements": "This reaction counts as unchecked, as the check had too few cases like it. On 20 measured enthalpies of splitting dimers (halides of Li, Na, K, Al, Ga, In, Sn and Fe, and Al2Me6), ωB97M-V is off by a mean of 5 kJ/mol (3.1%), and passes the marks that were set beforehand.", "check_of_the_search": "Of 139 random reactions that were searched again, with 2.5 times the effort and other random starts, 0 of 263 species and 2 of 32 saddles came out over 4 kJ/mol lower. The largest fall in a barrier was 41 kJ/mol (13%). The reaction enthalpies moved by a mean of 0.1 kJ/mol (0.04%). That leaves out 1 whose repeat hadn't ended.", "products_less_reactants": {"enthalpy_at_298_K_kJ_per_mol": {"ωB97M-V": 88.8, "PBE0-D3(BJ)": 91.4, "r²SCAN-D4": 93.9, "ωB97M(2)": 89.4, "CCSD(T)": 93.8}, "agreement": "The 5 values agree on its sign. They span 5 kJ/mol, or 6% of ωB97M-V's.", "its_parts_kJ_per_mol": {"ωB97M-V electronic energy": 91.0, "spin–orbit shift": 0.0, "PBE0-D3(BJ) zero-point energy": -1.6, "heating to 298 K": -0.6}, "PBE0-D3(BJ)_entropy_at_298_K_J_per_mol_K": 150, "ωB97M-V_Gibbs_energy_at_1_bar_kJ_per_mol": {"298 K": 44, "500 K": 12, "700 K": -20}, "D3(BJ)_dispersion's_part_of_PBE0's_value_kJ_per_mol": 14.3}, "ceilings_on_the_rate": {"method": "A rough ceiling, as no path was searched: the equilibrium constant, times the rate at which the two products would rejoin if every collision of hard spheres 5 Å across did so, and at most kT/h. A barrier to rejoining, a change of spin or the need to line up makes the real rate lower, perhaps by powers of ten. It's the forward rate alone, in the high-pressure limit, so a small molecule at a reactor's pressure can be far slower, and a surface far faster. The rates aren't checked against measurements, and an error of 10 kJ/mol changes one 8-fold at 300 °C. The methods share their entropies, whose error can be tenfold too, and isn't in the spread.", "200 °C": {"log10_of_the_rate_per_s": {"ωB97M-V": 7.5, "PBE0-D3(BJ)": 7.2, "r²SCAN-D4": 6.9, "ωB97M(2)": 7.4, "CCSD(T)": 6.9}, "spread_across_methods_in_powers_of_ten": 0.6, "in_ωB97M-V": {"set_by": "the products' parting", "ΔH_kJ_per_mol": 87, "log10_of_the_prefactor_of_exp(−ΔH/RT)_per_s": 17.1}}, "300 °C": {"log10_of_the_rate_per_s": {"ωB97M-V": 9.2, "PBE0-D3(BJ)": 8.9, "r²SCAN-D4": 8.7, "ωB97M(2)": 9.1, "CCSD(T)": 8.7}, "spread_across_methods_in_powers_of_ten": 0.5, "in_ωB97M-V": {"set_by": "the products' parting", "ΔH_kJ_per_mol": 86, "log10_of_the_prefactor_of_exp(−ΔH/RT)_per_s": 17.1}}, "400 °C": {"log10_of_the_rate_per_s": {"ωB97M-V": 10.4, "PBE0-D3(BJ)": 10.2, "r²SCAN-D4": 10.0, "ωB97M(2)": 10.4, "CCSD(T)": 10.0}, "spread_across_methods_in_powers_of_ten": 0.4, "in_ωB97M-V": {"set_by": "the products' parting", "ΔH_kJ_per_mol": 86, "log10_of_the_prefactor_of_exp(−ΔH/RT)_per_s": 17.0}}}, "species": [{"species": "[ZnClI]2", "name": "chloroiodozinc dimer", "formula": "Cl2I2Zn2", "spin": "singlet", "starts_relaxed": {"by the learned potential": 48, "by DFT, until clearly higher": 5}, "in_PBE0-D3(BJ)": {"bonds_to_the_centre": [{"ligand": "Cl", "count": 2, "binds": "bridging", "distances_Å": {"Zn–Cl": [2.285, 2.287]}, "sum_of_those_bonds'_orders": 0.49, "ligand's_intrinsic_charge_e": -0.69}, {"ligand": "I", "count": 2, "distances_Å": {"Zn–I": 2.41}, "bond_order": 0.61, "relaxed_force_constant_N_per_m": 178, "ligand's_intrinsic_charge_e": -0.58}], "angles_degrees": {"Cl–Zn–Cl": [94], "Cl–Zn–I": [133]}, "distance_between_the_centres_Å": 3.127, "bond_order_between_the_centres": 0.0, "centre's_charge_e": {"intrinsic": 1.27, "Bader": 0.99}, "dipole_moment_D": 0.01, "highest_filled_level_eV": -7.74, "orbital_gap_eV": 5.83, "zero_point_energy_kJ_per_mol": 12.0, "entropy_at_298_K_J_per_mol_K": 446, "strongest_harmonic_infrared_bands_[cm⁻¹,km/mol]": [[114, 7], [206, 3], [290, 52], [316, 192]], "atoms_Å": "Zn 0.000 0.000 0.000; Cl -0.734 0.269 -2.149; I 0.114 1.479 1.900; Zn -0.157 -1.921 -2.462; Cl 0.582 -2.189 -0.315; I -0.284 -3.405 -4.357"}}, {"species": "ZnClI", "name": "chloroiodozinc", "formula": "ClIZn", "spin": "singlet", "starts_relaxed": {"by the learned potential": 8, "by DFT, until clearly higher": 3}, "in_PBE0-D3(BJ)": {"bonds_to_the_centre": [{"ligand": "Cl", "count": 1, "distances_Å": {"Zn–Cl": 2.077}, "bond_order": 0.47, "relaxed_force_constant_N_per_m": 262, "ligand's_intrinsic_charge_e": -0.69}, {"ligand": "I", "count": 1, "distances_Å": {"Zn–I": 2.384}, "bond_order": 0.63, "relaxed_force_constant_N_per_m": 192, "ligand's_intrinsic_charge_e": -0.56}], "angles_degrees": {"Cl–Zn–I": [180]}, "centre's_charge_e": {"intrinsic": 1.25, "Bader": 0.94}, "dipole_moment_D": 0.84, "highest_filled_level_eV": -8.12, "orbital_gap_eV": 6.33, "zero_point_energy_kJ_per_mol": 5.2, "entropy_at_298_K_J_per_mol_K": 298, "strongest_harmonic_infrared_bands_[cm⁻¹,km/mol]": [[229, 1], [464, 68]], "atoms_Å": "Zn 0.000 0.000 0.000; Cl 1.943 -0.176 0.712; I -2.230 0.202 -0.819"}}], "notes_on_the_results": {"remarks": ["The dimer is bridged by 2 Cl."]}, "run_times": ["search over shapes, conformers and spins, with the learned potential OrbMol-v2, 2 runs (3 to 6 atoms): 15 to 57 s each on 4 vCPUs (AMD EPYC).", "PBE0-D3(BJ) relaxations and vibrations, in the DFT code (6 atoms): 574 s on 8 vCPUs (AMD EPYC).", "single points in four functionals, with PBE0's charges and bond orders, in the DFT code (6 atoms): 104 s on 8 vCPUs (AMD EPYC).", "PBE0-D3(BJ) relaxations and vibrations, in the DFT code (3 atoms): 142 s on 4 vCPUs (AMD EPYC).", "single points in four functionals, with PBE0's charges and bond orders, in the DFT code (3 atoms): 56 s on 4 vCPUs (AMD EPYC).", "PBE0 single points without and with spin–orbit coupling, in the DFT code, 2 runs (3 to 6 atoms): 11 to 23 s each on 4 vCPUs (AMD EPYC).", "CCSD(T) in a triple-zeta basis, and MP2 in a quadruple-zeta one, in the DFT code (6 atoms): 217 s on 16 vCPUs (AMD EPYC).", "CCSD(T) in a triple-zeta basis, and MP2 in a quadruple-zeta one, in the DFT code (3 atoms): 13 s on 8 vCPUs (AMD EPYC)."]}